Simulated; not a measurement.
{"formula": "La3Co3Ga", "space_group": "Cmcm", "property": "magnetic ground state among collinear orders", "method": {"name": "r²SCAN", "program": "dft", "known_error": "On metals of V to Ni other than oxides and halides in our tests, it told rightly whether a magnet has a net moment or is an antiferromagnet in 82 of 96, made strong magnets' net moments 14% too large on average, and gave moments to 13 of 22 that have no magnetic order. Its competing phases and elements may have used any of our builds. Put on one zero, their energies agreed within 0.13 meV per atom in nine of ten, but about one magnetic run in fifty ended in another state."}, "notes": ["The moments are spins alone, and a site's is that within a sphere whose radius is about 0.4 of its atom's shortest bond.", "A label such as La1 counts that element's sites, in the structure's order.", "r²SCAN puts the magnetic metals Cr, Fe and Co too low in energy beside many of their compounds, so one that has been made can seem unstable, most of all where that element is among its competing phases.", "Plain r²SCAN's moments in the antiferromagnetic metals that we tested were about right where the measured ones are large, but 1 to 2 μB too high where those are about 2 μB or less. Plain r²SCAN also gives moments, small or large, to many metals that have no magnetic order."], "caution": "Some of these results are doubtful; see the notes after them.", "structure": {"cell": {"a": 4.348, "b": 10.949, "c": 12.861}, "sites": [["La", "4c", 0, -0.027, 0.25], ["La", "8f", 0, 0.2618, 0.1067], ["Co", "4c", 0, 0.6431, 0.25], ["Co", "8f", 0, 0.439, 0.5833], ["Ga", "4a", 0, 0, 0]], "relaxed_in": "r²SCAN", "starting_structure": "a calculated one from the Alexandria database"}, "values": {"magnetic_order": "antiferromagnetic", "kind_of_order_is_decided_in_this_method": true, "net_moment_μB_per_formula_unit": 0.0, "site_moments_μB": {"La1": [0.08, -0.08], "La2": [0.18, -0.18], "Co1": [1.51, -1.51], "Co2": [1.55, -1.55]}, "list_of_orders": [{"order": "the ground state's order (spins opposed in none of the Co2–Co2 pairs at 2.57 Å, none of the Co1–Co1 pairs at 4.32 Å, all of the Co2–Co2 pairs at 5.01 Å and none at 5.03 Å)", "energy_meV_per_magnetic_atom": -27}, {"order": "spins opposed in none of the Co2–Co2 pairs at 2.57 Å, all of the Co1–Co1 pairs at 4.32 Å, half of the Co2–Co2 pairs at 5.01 Å and all at 5.03 Å", "energy_meV_per_magnetic_atom": -3.6}, {"order": "parallel spins", "energy_meV_per_magnetic_atom": 0}]}, "ground_state": {"method": "r²SCAN", "program": "dft", "energy_above_hull_meV_per_atom": 87}, "notes_on_the_results": {"notes": ["By their coarse meshes of k-points, the list's energies can be several meV off.", "The crystal's relaxation moved far from the starting structure.", "Spins are parallel out to 5.03 Å, and opposed in all of the Co2–Co2 pairs at 5.14 Å and in all of the Co1–Co2 pairs at 5.50 Å. The spins form alternating (100) layers, 2.2 Å apart.", "This is the lowest state found from 26 collinear starts. The list's distances and energies, per Co, are from rougher runs with fewer k-points, on the structure relaxed from parallel spins. With the two compared states relaxed and with the full k-points, this state lies 34 meV per Co below parallel spins. The list leaves out further states, from +24 up."]}}